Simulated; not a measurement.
{"formula": "Tl2MnI2Br2", "space_group": "C2/m", "property": "one free layer's structure and bands, and the energy to peel it off the crystal", "method": {"name": "r²SCAN+U+rVV10 (U = 1.7 eV on Mn), with HSE06 for the gap that is marked so", "program": "dft", "known_error": "Layers with moments or a Hubbard U are all but untested against measurement, and in our tests of r²SCAN+rVV10 on others its exfoliation energies lay within the wide scatter of measurements for three crystals and 35% under the one measurement for a fourth, the gaps of 11 monolayers were on average a fifth narrower than tunnelling spectra give on a substrate (which itself narrows them), and the ionisation energies of three dichalcogenides were within 0.15 eV of the usual values on a substrate, so that with the narrow gaps their affinities came out 0.4 to 0.6 eV too large, while wide-gap BN's ionisation energy was 1.5 eV too small. Those tests were all without HSE06."}, "notes": ["The gap is called direct or indirect in the zone of the layer's magnetic cell.", "Here k is in the reciprocal vectors of the layer's cell.", "The layer's gap and levels depend on the Hubbard U, and on the program: in our tests on three such layers, two programs' gaps differed by 0.03 to 0.5 eV.", "The layer's other figures leave out spin–orbit coupling.", "The free layer keeps the order of spins that it has within the crystal, and no other was tried.", "The layer was relaxed with about 14 Å of vacuum between its images, keeping its symmetry, and wasn't tested for distortions or unstable vibrations. Its cell is converged to about 0.3% by its stress, with any steps made between relaxations in fixed cells.", "The space group and the ground state are the bulk crystal's, as are the sizes of the errors in the later notes, though their warnings about the method hold for the layer too.", "The remaining notes are on the crystal's structure and ground state.", "In our tests on five chlorides and bromides, the gap in r²SCAN with a U was up to 1.5 eV too narrow.", "With spin–orbit coupling a gap in r²SCAN+U+rVV10 is usually too narrow, so it needn't be nearer the real one than the gap without.", "r²SCAN+U+rVV10 can choose the wrong magnetic order, or give one to a crystal that really has none."], "caution": "Some of these results are doubtful; see the notes after them.", "values": {"exfoliation_energy_meV_per_Å2": 19.6, "exfoliation_energy_meV_per_atom": 96, "layer_band_gap_eV": 3.2, "layer_gap_is_direct": null, "layer_least_direct_gap_eV": 3.2, "layer_least_direct_gap_at": "k = (0.5, 0)", "layer_band_gap_hse06_eV": 3.7, "layer_band_gap_with_spin_orbit_eV": 2.88, "layer_ionisation_energy_eV": 5.69, "layer_electron_affinity_eV": 2.49, "layer_magnetic_order": "antiferromagnetic", "layer_thickness_between_outermost_nuclei_Å": 4.25, "layer_strain_when_freed_percent": {"least": -1.5, "greatest": -0.4}, "layer_spacing_in_the_crystal_Å": 7.09, "shortest_contact_between_layers_Å": 3.67}, "structure": {"free_layer": {"layer_group_in_its_standard_setting": "c2/m11", "cell": {"a": 8.202, "b": 8.514, "gamma": 105.05}, "columns": ["element", "x", "y", "height_Å", "moment_within_its_sphere_μB"], "atoms": [["Tl", 0.4329, 0.3582, -2.127, 0.0], ["Tl", 0.4329, 0.8582, -2.127, 0.0], ["Tl", 0.5671, 0.1418, 2.127, 0.0], ["Tl", 0.5671, 0.6418, 2.127, 0.0], ["Mn", 0.0, 0.25, 0.0, 4.53], ["Mn", 0.0, 0.75, 0.0, -4.53], ["I", 0.0793, 0.0198, -1.964, 0.0], ["I", 0.0793, 0.5199, -1.964, 0.0], ["I", 0.9207, 0.4802, 1.964, 0.0], ["I", 0.9207, 0.9801, 1.964, 0.0], ["Br", 0.6823, 0.1706, -0.818, 0.01], ["Br", 0.6823, 0.6706, -0.818, -0.01], ["Br", 0.3177, 0.3294, 0.818, 0.01], ["Br", 0.3177, 0.8294, 0.818, -0.01]], "relaxed_in": "r²SCAN+U+rVV10 (U = 1.7 eV on Mn)"}, "bulk_crystal": {"cell": {"a": 15.901, "b": 4.323, "c": 8.271, "beta": 120.97}, "sites": [["Tl", "4i", 0.1438, 0, 0.6922], ["Mn", "2a", 0, 0, 0], ["I", "4i", 0.4683, 0, 0.7267], ["Br", "4i", 0.1872, 0, 0.1199]], "relaxed_in": "r²SCAN+U+rVV10 (U = 1.7 eV on Mn)", "starting_structure": "a calculated one from the Alexandria database"}}, "ground_state": {"method": "r²SCAN+U+rVV10", "program": "dft", "energy_above_hull_meV_per_atom": 56, "magnetic_order": "antiferromagnetic"}, "notes_on_the_results": {"notes": ["The layer's gap comes out indirect, with its valence top at Γ and its conduction bottom at k = (0.5, 0), but by under 0.1 eV, too little for the method to settle.", "In HSE06, by the DFT code, at the same positions and without spin–orbit coupling, the layer's gap is 3.70 eV. The crystal's gap in HSE06 is 3.33 eV.", "In the DFT code's r²SCAN+U+rVV10, the layer's gap is 2.88 eV with spin–orbit coupling and 3.20 eV without. The run with the coupling was started with the spins along the layer's normal.", "The cell given is the layer's magnetic one, with 2 times the area of its chemical cell.", "The shortest contact between the crystal's layers is Tl–I, which may be partly a chemical bond, unlike those in the van der Waals crystals of our tests."]}, "run_times": {"this_property": ["r²SCAN+U+rVV10 single point, 19 runs (14 atoms, spin-polarised): from 9 s to 16 s (both of those: 36 k-points) on 16 vCPUs (Intel Xeon), summing to 3.9 min.", "r²SCAN+U+rVV10 relaxation in a fixed cell, 5 runs (14 atoms, 9 k-points, spin-polarised, cell with vacuum): from 18 s to 30 s (both of those: 5 steps) on 16 vCPUs (Intel Xeon), summing to 2.1 min.", "r²SCAN+U+rVV10 single point with band energies, 6 runs (14 atoms, spin-polarised, cell with vacuum): from 55 s (9 k-points, bands at 50 k-points) to 6.4 min (9 k-points, bands at 62 k-points) on 16 vCPUs (Intel Xeon), summing to 14 min.", "HSE06 single point with band energies (14 atoms, 4 k-points, bands at 2 k-points, spin-polarised, cell with vacuum): 34 s on 32 vCPUs (Intel Xeon).", "HSE06 single point with band energies (14 atoms, 18 k-points, bands at 6 k-points, spin-polarised): 45 s on 16 vCPUs (Intel Xeon).", "PBEsol+U single point (14 atoms, 8 k-points, spin-polarised): 11 s on 4 vCPUs (Intel Xeon).", "HSE06 single point (14 atoms, 18 k-points, spin-polarised): 37 s on 16 vCPUs (Intel Xeon).", "r²SCAN+U+rVV10+SOC single point with band energies, 2 runs (14 atoms, 6 k-points, cell with vacuum): 45 s (with a search for the band edges over many further k-points) and 71 s (bands at 14 k-points) on 16 vCPUs (Intel Xeon).", "Together these used 6.6 vCPU-hours."]}}